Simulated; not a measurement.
{"property": "hyperfine couplings of a paramagnetic defect, as ESR and ENDOR would see them", "host": "polar orthorhombic HfO₂", "formula": "HfO2", "defect": "N on a site of O next to N on a site of O", "symbol": "N_O–N_O", "charge": 1, "spin_S": "1/2", "lies_on": "site 1 of O's 2 kinds (3 Hf at a mean 2.10 Å in the crystal) and site 1 of O's 2 kinds (3 Hf at a mean 2.10 Å in the crystal)", "method": "Every coupling is calculated by DFT, and not measured, in the plane-wave PAW program VASP 6.6.1 (a patched build), with the tensors as in Szász, Hornos, Marsman and Gali (Phys. Rev. B 88, 075202). Each is under its method's name: the screened hybrid HSE06; DD-PBE0, an unscreened hybrid with a share of 1/ε∞ = 0.212 of exact exchange (with ε∞ from r²SCAN in our DFT code); the meta-GGA r²SCAN; or the GGA PBEsol. With less exact exchange a trapped carrier tends to spread further. The cell has 144 sites, on r²SCAN's lattice from our DFT code, with the Γ point alone, a cutoff of 400 eV and the PAW files Hf_sv, N and O. The starting structure and the spin came from an earlier search over sites, shapes and spins, in r²SCAN and HSE06 in our DFT code. HSE06 relaxed it at that spin, aiming at forces under 0.05 eV/Å. Each method was then made self-consistent at that one structure and spin, from HSE06's orbitals. The contact term includes VASP's perturbative term for the core's polarisation at N and O, which VASP finds with a GGA's potential in every method. It leaves out the frozen core's polarisation at Hf. No quadrupole coupling is given for Hf, as the field gradient there depends too much on the PAW file or on spin–orbit coupling. The calculation is scalar-relativistic, with no spin–orbit coupling, and so has no g shift and no orbital term. It has no vibrations either. Nuclear spins, moments and abundances are from EasySpin's table, after Stone (IAEA INDC(NDS)-0658 and 0650).", "lab_check": "For nuclei other than transition-metal guests' own, the method passed its check against 73 measured couplings of 45 centres: HSE06's median error in a coupling's size was 7%, with 65 within 30%. DD-PBE0's was 7%, r²SCAN's 10% and PBEsol's 19%. HSE06's median error in 16 measured quadrupole couplings' sizes was 8%, and 58 of 71 centres had the point group of their source's model. Signs weren't checked, and many of the measured values were read from abstracts or from others' tables. Another 8 measured centres have no finished calculation.", "known_error": "In tests in HSE06 on a few centres, the largest coupling of the atom with the most spin changed by up to 7% in a cell twice as large (5 centres, in SiC, AlN, Si₃N₄ and HfO₂), by up to 3% with a higher cutoff and finer grids (9 centres), and by under 1% when relaxed further (10). In the first two of those tests, weaker couplings changed by up to 11% and 6%. All of those were at the Γ point. For five more centres in smaller cells of InGaZnO₄, In₂O₃ and ZnO, three of them at a mean-value point, the higher cutoff and finer grids changed none by over 4%. In narrower gaps the spin reaches further, and the errors are larger: for Se⁺ in Si, in PBEsol, 512 sites on a mesh changed the nearest Si's coupling by about 20%, and a weaker one by over a factor of two. Each PAW file was tested on a few small radicals or free ions, against all-electron X2C in PySCF in the same functional, with the coupling's operator by our own code. Each isotope below has VASP's error in a for the worst test with s-like spin, and for the worst with pure p or d spin, whose a comes from polarisation alone, where there was such a test. Those errors are percentages of the all-electron HSE06 value, and a positive one lies on the side away from zero. With p or d spin, much of r²SCAN's and PBEsol's difference from HSE06 in a is this error in the core's treatment, so b and the atoms' spins compare the functionals more fairly. The field gradients weren't tested in that way. Quadrupole couplings of B, Zn, Ga, Ge and In may be somewhat off. Searching 61 defects again, with three times the random moves, found a lower state at 7 of their 183 stable charges (4%).", "definitions": "Couplings are for H = S·A·I, with the state's whole spin S, and include the sign of the isotope's magnetic moment. The isotropic part a is the contact term. The axial part b is half of the dipolar principal value of largest size, so an axial tensor has a + 2b along its axis and a − b across it. At g = 2, 28.0 MHz splits a line by 1 mT. Vzz is the electric field gradient's principal value of largest size, and η is |Vxx − Vyy|/|Vzz|. In the methods other than HSE06, b and Vzz are from the principal values whose axes lie nearest to HSE06's. An atom's spin is the net spin, in electrons, of all the space that is nearer to it than to any other atom, so a vacancy's is shared among its neighbours. The parts by angular momentum are those within its PAW sphere, which misses much of a diffuse orbital and can take in some of a neighbour's. Places are in Å from the defect's middle. They and the axes are in the Cartesian frame of the primitive cell below. A small v is a vacancy.", "notes": ["In the search for starts this host's cell held electrons even around isovalent Zr, so a weakly held electron may be partly the host's own."], "structure_in_HSE06": {"in_words": "One N lies 0.92 Å from a 3-fold site of O, with 1 N at 1.37 Å, 2 Hf at 2.05 to 2.16 Å and 2 O at 2.52 to 2.62 Å. One N lies 0.47 Å from a 3-fold site of O, with 1 N at 1.37 Å, 4 Hf at 2.17 to 2.90 Å and 3 O at 2.66 to 2.73 Å. Those two atoms are 1.37 Å apart.", "atoms_as_element_x_y_z_spin": ["N -0.66 0.16 -0.05 0.57", "N 0.66 -0.16 0.05 0.28", "Hf -0.69 -1.62 0.96 0.00", "Hf -0.92 1.37 -1.82 0.00", "Hf 1.97 1.39 0.83 0.03", "Hf 1.57 -1.37 -1.75 0.04", "O 0.37 2.42 -0.49 0.01", "O -0.09 -0.34 -2.56 0.01", "O 0.39 -2.77 -0.44 0.01", "O -0.18 -0.46 2.74 0.00", "O -2.26 2.49 -0.44 0.01", "O 3.58 0.28 0.08 0.00"]}, "spin_on_all_atoms_by_element": {"HSE06": {"Hf": 0.07, "N": 0.85, "O": 0.08}, "DD-PBE0": {"Hf": 0.08, "N": 0.84, "O": 0.08}, "r²SCAN": {"Hf": 0.07, "N": 0.84, "O": 0.09}, "PBEsol": {"Hf": 0.1, "N": 0.8, "O": 0.11}}, "isotopes": {"¹⁴N": {"I": "1", "γ/2π_MHz/T": 3.078, "Q_barn": 0.02044, "natural_abundance_percent": 99.632, "tests_on_radicals": {"with s-like spin": {"all_electron_a_in_HSE06_MHz": 127, "VASP's_error_percent": {"HSE06": 2, "r²SCAN": 13, "PBEsol": 5}}, "with pure p spin": {"all_electron_a_in_HSE06_MHz": 26.2, "VASP's_error_percent": {"HSE06": 6, "r²SCAN": 67, "PBEsol": 22}}, "VASP's_error_in_b_in_HSE06_percent": 3}}, "¹⁷⁷Hf": {"I": "7/2", "γ/2π_MHz/T": 1.728, "Q_barn": 3.37, "natural_abundance_percent": 18.6, "tests_on_radicals": {"with pure d spin": "none", "with s-like spin": {"all_electron_a_in_HSE06_MHz": 511, "VASP's_error_percent": {"HSE06": 10, "r²SCAN": 10, "PBEsol": 12}}, "VASP's_error_in_b_in_HSE06_percent": -7}}, "¹⁷O": {"I": "5/2", "γ/2π_MHz/T": -5.774, "Q_barn": -0.0256, "natural_abundance_percent": 0.038, "tests_on_radicals": {"with s-like spin": {"all_electron_a_in_HSE06_MHz": -275, "VASP's_error_percent": {"HSE06": 3, "r²SCAN": 15, "PBEsol": 6}}, "with pure p spin": {"all_electron_a_in_HSE06_MHz": -58.8, "VASP's_error_percent": {"HSE06": 5, "r²SCAN": 69, "PBEsol": 19}}, "VASP's_error_in_b_in_HSE06_percent": 2}}}, "about_the_shells": "No symmetry was imposed on the runs. The approximate point group has those of the crystal's operations that keep the nearby atoms within 0.07 Å (0.2 Å in a flexible network, if its bonds match), and the main spins and their couplings within 15%, in HSE06 or on a mesh if one was run. Spins and tensors are averaged over it, since the supercell and its k-point often have less symmetry than the defect. Where they split like nuclei by more than that, the group found is too low. A shell is the nuclei of one element that lie about as far from the defect's middle and whose principal values match within about 5% of the largest, by symmetry or by chance. Its values are their mean, and its place, neighbours and axis are those of one of them. Only the defect's own atoms, those with the most spin and the most strongly coupled are given, and none that lies nearly as close to the defect's image in the next cell. The values are for one frozen structure, whose spin can be gathered on fewer atoms than ESR finds. A real centre that hops or tunnels between like distortions shows their average, and one on another of the host's sites may differ.", "approximate_point_group": "C1", "shells": [{"nucleus": "¹⁴N", "count": 1, "role": "the defect's own and the one with the most spin in HSE06", "place_Å": "-0.66 0.16 -0.05", "neighbours": "1 N at 1.37 Å and 2 Hf at 2.05 to 2.16 Å", "spin_on_each_atom": {"HSE06": 0.569, "DD-PBE0": 0.562, "r²SCAN": 0.561, "PBEsol": 0.511}, "spin_in_its_sphere_in_HSE06": {"s": 0.014, "p": 0.368}, "isotropic_a_MHz": {"HSE06": 20.8, "DD-PBE0": 19.2, "r²SCAN": 36.6, "PBEsol": 11.9}, "core's_part_of_a_in_HSE06_MHz": -28.7, "axial_b_MHz": {"HSE06": 28.7, "DD-PBE0": 28.4, "r²SCAN": 28.9, "PBEsol": 25.1}, "principal_values_in_HSE06_MHz": [78.2, -8.61, -7.15], "axis_of_b_in_HSE06": "0.08 0.67 0.74", "quadrupole_coupling_eQVzz/h_MHz": {"HSE06": -4.55, "DD-PBE0": -4.54, "r²SCAN": -4.59, "PBEsol": -4.27}, "η_in_HSE06": 0.26}, {"nucleus": "¹⁴N", "count": 1, "role": "the defect's own", "place_Å": "0.66 -0.16 0.05", "from_the_nearest_atom_with_the_most_spin_Å": 1.37, "neighbours": "1 N at 1.37 Å and 4 Hf at 2.17 to 2.90 Å", "spin_on_each_atom": {"HSE06": 0.281, "DD-PBE0": 0.282, "r²SCAN": 0.277, "PBEsol": 0.285}, "spin_in_its_sphere_in_HSE06": {"s": 0.005, "p": 0.174}, "isotropic_a_MHz": {"HSE06": 4.68, "DD-PBE0": 4.05, "r²SCAN": 12.5, "PBEsol": 2.32}, "core's_part_of_a_in_HSE06_MHz": -14.0, "axial_b_MHz": {"HSE06": 14.4, "DD-PBE0": 14.4, "r²SCAN": 14.2, "PBEsol": 14.0}, "principal_values_in_HSE06_MHz": [33.5, -10.2, -9.32], "axis_of_b_in_HSE06": "0.10 0.60 0.79", "quadrupole_coupling_eQVzz/h_MHz": {"HSE06": -3.52, "DD-PBE0": -3.52, "r²SCAN": -3.51, "PBEsol": -3.34}, "η_in_HSE06": 0.91}, {"nucleus": "¹⁷⁷Hf", "count": 1, "place_Å": "1.97 1.39 0.83", "from_the_nearest_atom_with_the_most_spin_Å": 3.04, "neighbours": "6 O at 2.10 to 2.31 Å and 1 N at 2.17 Å", "spin_on_each_atom": {"HSE06": 0.033, "DD-PBE0": 0.034, "r²SCAN": 0.034, "PBEsol": 0.037}, "spin_in_its_sphere_in_HSE06": {"s": 0.002, "p": 0.004, "d": 0.027}, "isotropic_a_MHz": {"HSE06": 83.3, "DD-PBE0": 84.1, "r²SCAN": 83.4, "PBEsol": 85.7}, "axial_b_MHz": {"HSE06": 6.83, "DD-PBE0": 6.95, "r²SCAN": 6.68, "PBEsol": 7.55}, "principal_values_in_HSE06_MHz": [96.9, 76.8, 76.1], "axis_of_b_in_HSE06": "0.66 0.74 0.12"}, {"nucleus": "¹⁷⁷Hf", "count": 1, "place_Å": "1.57 -1.37 -1.75", "from_the_nearest_atom_with_the_most_spin_Å": 3.2, "neighbours": "6 O at 2.04 to 2.25 Å and 1 N at 2.35 Å", "spin_on_each_atom": {"HSE06": 0.036, "DD-PBE0": 0.036, "r²SCAN": 0.036, "PBEsol": 0.038}, "spin_in_its_sphere_in_HSE06": {"s": 0.002, "p": 0.003, "d": 0.026}, "isotropic_a_MHz": {"HSE06": 78.6, "DD-PBE0": 78.9, "r²SCAN": 77.3, "PBEsol": 79.4}, "axial_b_MHz": {"HSE06": 5.54, "DD-PBE0": 5.62, "r²SCAN": 5.19, "PBEsol": 5.83}, "principal_values_in_HSE06_MHz": [89.7, 73.2, 72.9], "axis_of_b_in_HSE06": "-0.37 0.52 0.77"}, {"nucleus": "¹⁷⁷Hf", "count": 1, "place_Å": "-0.69 -1.62 0.96", "from_the_nearest_atom_with_the_most_spin_Å": 2.05, "neighbours": "5 O at 2.03 to 2.19 Å and 2 N at 2.05 to 2.19 Å", "spin_on_each_atom": {"HSE06": -0.003, "DD-PBE0": -0.002, "r²SCAN": -0.003, "PBEsol": 0.004}, "spin_in_its_sphere_in_HSE06": {"d": -0.006}, "isotropic_a_MHz": {"HSE06": -13.9, "DD-PBE0": -13.6, "r²SCAN": -15.5, "PBEsol": -12.3}, "axial_b_MHz": {"HSE06": 1.42, "DD-PBE0": 1.45, "r²SCAN": 1.48, "PBEsol": 1.69}, "principal_values_in_HSE06_MHz": [-15.6, -15.0, -11.0], "axis_of_b_in_HSE06": "0.05 -0.09 1.00"}, {"nucleus": "¹⁷O", "count": 1, "place_Å": "0.37 2.42 -0.49", "from_the_nearest_atom_with_the_most_spin_Å": 2.52, "neighbours": "4 Hf at 2.10 to 2.31 Å", "spin_on_each_atom": {"HSE06": 0.007, "DD-PBE0": 0.007, "r²SCAN": 0.008, "PBEsol": 0.009}, "spin_in_its_sphere_in_HSE06": {"s": 0.001, "p": 0.005}, "isotropic_a_MHz": {"HSE06": -3.96, "DD-PBE0": -3.98, "r²SCAN": -4.12, "PBEsol": -4.01}, "core's_part_of_a_in_HSE06_MHz": 0.85, "axial_b_MHz": {"HSE06": -1.55, "DD-PBE0": -1.57, "r²SCAN": -1.69, "PBEsol": -1.73}, "principal_values_in_HSE06_MHz": [-7.06, -2.49, -2.34], "axis_of_b_in_HSE06": "0.40 0.89 -0.23", "quadrupole_coupling_eQVzz/h_MHz": {"HSE06": -1.51, "DD-PBE0": -1.51, "r²SCAN": -1.52, "PBEsol": -1.47}, "η_in_HSE06": 0.76}, {"nucleus": "¹⁷O", "count": 1, "place_Å": "0.39 -2.77 -0.44", "from_the_nearest_atom_with_the_most_spin_Å": 3.14, "neighbours": "4 Hf at 2.11 to 2.25 Å", "spin_on_each_atom": {"HSE06": 0.006, "DD-PBE0": 0.006, "r²SCAN": 0.007, "PBEsol": 0.009}, "spin_in_its_sphere_in_HSE06": {"p": 0.004}, "isotropic_a_MHz": {"HSE06": -3.73, "DD-PBE0": -3.79, "r²SCAN": -4.27, "PBEsol": -4.16}, "core's_part_of_a_in_HSE06_MHz": 0.71, "axial_b_MHz": {"HSE06": -1.47, "DD-PBE0": -1.5, "r²SCAN": -1.63, "PBEsol": -1.78}, "principal_values_in_HSE06_MHz": [-6.66, -2.57, -1.96], "axis_of_b_in_HSE06": "0.05 0.75 0.66", "quadrupole_coupling_eQVzz/h_MHz": {"HSE06": -0.92, "DD-PBE0": -0.92, "r²SCAN": -0.93, "PBEsol": -0.88}, "η_in_HSE06": 0.28}, {"nucleus": "¹⁷O", "count": 1, "place_Å": "-2.25 -2.36 -0.40", "from_the_nearest_atom_with_the_most_spin_Å": 3.0, "neighbours": "4 Hf at 2.14 to 2.25 Å", "spin_on_each_atom": {"HSE06": 0.008, "DD-PBE0": 0.008, "r²SCAN": 0.009, "PBEsol": 0.01}, "spin_in_its_sphere_in_HSE06": {"s": 0.001, "p": 0.005}, "isotropic_a_MHz": {"HSE06": -4.11, "DD-PBE0": -4.11, "r²SCAN": -4.84, "PBEsol": -4.13}, "core's_part_of_a_in_HSE06_MHz": 0.78, "axial_b_MHz": {"HSE06": -1.25, "DD-PBE0": -1.26, "r²SCAN": -1.42, "PBEsol": -1.36}, "principal_values_in_HSE06_MHz": [-6.6, -2.87, -2.86], "axis_of_b_in_HSE06": "0.52 0.84 -0.15", "quadrupole_coupling_eQVzz/h_MHz": {"HSE06": -1.19, "DD-PBE0": -1.19, "r²SCAN": -1.23, "PBEsol": -1.16}, "η_in_HSE06": 0.45}], "agreement_between_methods": {"about": "Each is against HSE06. The overlap is 1 − Σ|s − s′|/Σ(|s| + |s′|) over all atoms, and is 1 where their spins are the same. The counts and the mean are over the shells above that have a principal value of 5 MHz or more in HSE06, and the mean is of the changes' sizes, in the principal value whose axis lies nearest to that of HSE06's largest. DD-PBE0 has nearly HSE06's share of exact exchange in this host, so their agreement is little test.", "DD-PBE0": {"overlap_of_the_atoms'_spins": 0.99, "shells_with_the_same_sign_of_a": "8 of 8", "same_strongest_shell": true, "mean_change_in_the_largest_principal_value_percent": 1}, "r²SCAN": {"overlap_of_the_atoms'_spins": 0.99, "shells_with_the_same_sign_of_a": "8 of 8", "same_strongest_shell": true, "mean_change_in_the_largest_principal_value_percent": 11}, "PBEsol": {"overlap_of_the_atoms'_spins": 0.94, "shells_with_the_same_sign_of_a": "8 of 8", "same_strongest_shell": true, "mean_change_in_the_largest_principal_value_percent": 9}}, "host_crystal": {"space_group": "Pca2_1", "primitive_cell_Å": ["0.0000 5.0301 0.0000", "0.0000 0.0000 5.0588", "5.2461 0.0000 0.0000"], "supercell_matrix": [[-2, 1, -1], [1, -2, -1], [-1, -2, 1]], "nearest_image_Å": 12.4}, "run_times": ["a rough start in PBEsol or PBEsol+U, an HSE06 relaxation, and the couplings in HSE06 and then in the three other methods, in VASP (144 atoms): 7,309 s on 16 vCPUs (Intel Xeon)."]}